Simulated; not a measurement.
{"film": "amorphous Nb₂O₅", "guest": "Os", "method": "Plane-wave PAW DFT in our DFT code, at Γ, in fixed periodic cells with one added atom of the guest. Many starts were proposed by a learned potential, and r²SCAN found every structure here, with a cutoff of 330 eV, coarse grids and a held total spin. Energies are single points at those structures, with a free spin and the program's search for lower electronic states, in r²SCAN, r²SCAN+rVV10 and PBEsol at 570 eV, and in HSE06 and DD-PBE0 at 510 eV. (The cutoffs are smooth, and the program's warnings quote their upper ends, 10% higher.) Another method may prefer another site, spin or path than r²SCAN's. DD-PBE0 is PBE0 with 1/ε∞ of exact exchange, here 0.21. A full shell with a wide gap was tested for a magnetic state only in r²SCAN. There is no spin–orbit coupling, and no thermal or zero-point term. A cell's highest filled and lowest empty Kohn–Sham levels are given where they lie at the guest, shifted for its images, which can put them outside the gap.", "cells": "The film is modelled by 6 periodic cells, with no surface, which were chosen from 8 for a low energy and a wide gap. First the learned potential PET-MAD-S 1.6 quenched them from the melt at a median rate of about 60 K/ps, with springs to keep hot anions from pairing. r²SCAN, in an earlier build of our DFT code, then aged each by keeping whichever of over 100 local disturbances lowered it, and r²SCAN+rVV10 relaxed it to zero stress. This record uses 2 of them.", "check_against_measurements": "We found no measured energy of solution or charge level to check these against. Ten ions' bonds in silica, two silicate glasses and As₂Se₃ were a mean of 3.7% from those in X-ray absorption, and mostly too long, which missed our mark of 3%. The measured ions have compensating charges nearby, which these lack, and six are in a glass of another composition.", "known_errors": "Cells scatter by a median 0.14 eV, and in 10 trials another seed's first search moved the stablest energy by a mean of 0.15 eV (each about 6% of a typical one), and at worst by 0.65 eV. In cells four times as large, 9 energies at charge +1 moved by a mean of 0.02 eV (about 1%), 16 at +2 by 0.10 eV (2%), and 10 at higher charges by 0.25 eV (5%), and at worst by 0.53 eV. About a tenth of charged sites have a potential that is centred away from the guest, and can be further off. VASP's r²SCAN, at the same structures, differed from 21 energies of solution by a mean of 0.04 eV (1.5%). A search twice as hard found a site over 0.1 eV lower for 16 of 81 charges, and ended that much higher for 3. Real films have rarer and deeper sites, and other defects, than a few small cells do, and their density may differ.", "film_alone": {"atoms_in_a_cell": {"Nb": 30, "O": 75}, "density_g_per_cm3": 4.68, "r²SCAN_permittivity_at_Γ_as_a_median_of_three_cells": {"static": 28.26, "optical": 4.8}, "gap_at_Γ_eV": {"r²SCAN": 3.12, "r²SCAN+rVV10": 3.12, "PBEsol": 2.72, "HSE06": 4.12, "DD-PBE0": 4.53}}, "definitions": "An energy of solution is that of moving one atom from its own crystal (hcp Os, relaxed in each semilocal method on a dense mesh), or from the vacuum, to the lowest site found in a cell. Any electrons go to or from the middle of that method's gap. A real contact sets another Fermi level, and each eV higher adds the charge × 1 eV, so a negative energy needn't mean that the metal dissolves. A charge is the whole cell's, and needn't be the guest's oxidation state. Its images are corrected by Kumagai and Oba's scheme. Charges from −1 to +4 were tried. A learned potential relaxed over 100 starts in a cell, in its voids and its bonds, and at each charge r²SCAN relaxed the lowest few and some others. In cell 1 r²SCAN also started from low sites found there for Sb and Au. In cell 2 r²SCAN also started from low sites found there for Zr, W and Bi. The guest replaces no atom, so a slow reaction with the film could end lower. A charge has values only if r²SCAN leaves no loose electron, hole or spin in the film in at least half of the cells, though the film's own bonds may take up or give a pair of electrons. A level under 0 or over the gap lies in a band. Two of the film's atoms count as bonded up to 0.33 Å over their covalent radii's sum, unless both are Si, Ge, B or P and they share two or more N, O or C neighbours. A bond is listed as broken or made only if their distance also changes by over 0.5 Å, and a metal's contacts with metals, Si or Ge aren't listed.", "stablest_charge_at_mid-gap": {"r²SCAN": "+4", "r²SCAN+rVV10": "+4", "PBEsol": "+4", "HSE06": "+4", "DD-PBE0": "+4"}, "its_mean_energy_of_solution_eV": {"from_its_crystal": {"r²SCAN": -0.63, "r²SCAN+rVV10": -0.66, "PBEsol": -0.18}, "from_the_free_atom": {"r²SCAN": -8.72, "r²SCAN+rVV10": -9.22, "PBEsol": -9.64, "HSE06": -8.94, "DD-PBE0": -8.82}}, "references'_moments_μB": {"the_free_atom": 4.0}, "mean_charge_levels_over_the_valence_edge_eV": {"r²SCAN": {"+4/+3": 2.06, "+3/+2": 2.09, "+2/0": 2.64}, "r²SCAN+rVV10": {"+4/+3": 2.05, "+3/+2": 2.08, "+2/0": 2.62}, "PBEsol": {"+4/+3": 1.68, "+3/+2": 1.69, "+2/0": 2.42}, "HSE06": {"+4/+3": 2.77, "+3/+2": 2.79, "+2/0": 3.44}, "DD-PBE0": {"+4/+3": 2.92, "+3/+2": 2.94, "+2/0": 3.59}}, "methods_agree_on": {"the_stablest_charge": true, "the_sign_from_its_crystal": true, "the_sign_from_the_free_atom": true}, "by_charge": {"0": {"mean_from_its_crystal_eV": {"r²SCAN": 2.54, "r²SCAN+rVV10": 2.47, "PBEsol": 2.59}, "mean_from_the_free_atom_eV": {"r²SCAN": -5.55, "r²SCAN+rVV10": -6.1, "PBEsol": -6.87, "HSE06": -4.75, "DD-PBE0": -4.84}, "r²SCAN_lowest_sites": {"cell 1": {"from_its_crystal_eV": 2.57, "film's_bonds_changed": {"broken": {"Nb–O": 3}, "made": {"Nb–O": 2}}, "neighbours_Å": "O 2.03, O 2.03, O 2.04, O 2.06, O 2.09, Nb 2.57", "guest's_Bader_charge_e": 0.87, "cell's_moment_μB": 0, "highest_filled_level": {"over_the_film's_valence_edge_eV": 1.94, "share_on_the_guest": 0.52}, "atoms_within_3.6_Å_of_the_guest_xyz": "O 0.85 0.59 -1.74; O 0.57 1.86 0.57; O -0.87 -1.69 -0.72; O -0.97 -0.68 1.69; O -1.71 1.05 -0.56; Nb 0.11 -2.33 1.08; Nb 2.31 -0.84 -1.11; Nb 2.06 0.89 1.51; Nb -1.27 2.77 0.31; O 1.85 -2.44 0.09; O -1.48 1.76 2.24; O 3.24 0.22 0.23; O 1.32 0.33 3.14; Nb 0.05 1.63 -3.08; O -3.42 -0.82 -0.70; O 1.58 -1.86 -2.64"}, "cell 2": {"from_its_crystal_eV": 2.5, "film's_bonds_changed": {"broken": {"Nb–O": 1}, "made": {"Nb–O": 1}}, "neighbours_Å": "O 2.02, O 2.07, O 2.08, O 2.08, Nb 2.39", "guest's_Bader_charge_e": 0.78, "cell's_moment_μB": 0, "highest_filled_level": {"over_the_film's_valence_edge_eV": 2.08, "share_on_the_guest": 0.58}, "atoms_within_3.6_Å_of_the_guest_xyz": "O 0.68 0.70 -1.77; O -0.09 -0.84 1.89; O 0.25 2.00 0.52; O 0.67 -1.83 -0.73; Nb -2.34 -0.32 0.37; Nb -0.17 -2.82 0.61; O 2.53 -0.85 1.50; O -1.92 -2.27 1.10; Nb 0.58 2.66 -1.73; O 1.23 1.29 2.94; O -3.08 1.51 0.55; Nb 1.56 -0.48 3.07; O -2.55 -0.15 2.47; O 3.15 -1.09 -1.29; O -3.23 -1.01 -1.18"}}}, "+2": {"mean_from_its_crystal_eV": {"r²SCAN": 0.39, "r²SCAN+rVV10": 0.34, "PBEsol": 0.47}, "mean_from_the_free_atom_eV": {"r²SCAN": -7.7, "r²SCAN+rVV10": -8.22, "PBEsol": -8.99, "HSE06": -7.51, "DD-PBE0": -7.48}, "r²SCAN_lowest_sites": {"cell 1": {"from_its_crystal_eV": 0.41, "charge_correction_in_that_eV": 0.18, "film's_bonds_changed": {"broken": {"Nb–O": 2}, "made": {"Nb–O": 1}}, "neighbours_Å": "O 1.97, O 2.02, O 2.04, O 2.05, O 2.09, O 2.09, Nb 2.57, Nb 2.58", "guest's_Bader_charge_e": 1.51, "cell's_moment_μB": 0, "highest_filled_level": {"over_the_film's_valence_edge_eV": 1.52, "share_on_the_guest": 0.52}, "atoms_within_3.6_Å_of_the_guest_xyz": "O -1.57 1.05 -0.56; O -0.75 -1.72 -0.74; O 0.60 1.85 0.61; O 0.94 0.56 -1.73; O -1.07 -0.63 1.68; O 1.61 -1.28 0.38; Nb -0.01 -2.27 1.20; Nb 2.09 0.73 1.32; Nb -1.16 2.82 0.29; Nb 2.78 -0.70 -1.46; O -1.47 1.81 2.23; O 3.24 0.64 -0.18; O 1.45 0.33 3.10; O -3.25 -0.82 -0.81; Nb 0.20 1.61 -3.09; O 1.63 -1.80 -2.61"}, "cell 2": {"from_its_crystal_eV": 0.36, "charge_correction_in_that_eV": 0.02, "film's_bonds_changed": {"broken": {"Nb–O": 33}, "made": {"Nb–O": 33}}, "neighbours_Å": "O 1.98, O 2.01, O 2.03, O 2.06, O 2.10, O 2.13, Nb 2.56", "guest's_Bader_charge_e": 1.59, "cell's_moment_μB": 0, "highest_filled_level": {"over_the_film's_valence_edge_eV": 1.89, "share_on_the_guest": 0.48}, "atoms_within_3.6_Å_of_the_guest_xyz": "O -1.72 0.87 0.44; O -0.75 -1.87 0.08; O 1.72 -1.04 -0.30; O -0.51 0.03 -1.99; O 0.78 1.94 0.15; O 0.67 -0.54 1.95; Nb 0.44 1.80 -1.77; Nb 1.15 -1.14 -2.11; O 2.08 0.82 -2.19; Nb 2.52 -1.20 1.59; O 0.03 1.89 2.70; Nb -0.32 -3.31 1.11; O -2.00 -0.32 2.95"}}}, "+3": {"mean_from_its_crystal_eV": {"r²SCAN": -0.14, "r²SCAN+rVV10": -0.18, "PBEsol": 0.14}, "mean_from_the_free_atom_eV": {"r²SCAN": -8.22, "r²SCAN+rVV10": -8.74, "PBEsol": -9.32, "HSE06": -8.23, "DD-PBE0": -8.16}, "r²SCAN_lowest_sites": {"cell 1": {"from_its_crystal_eV": 0.13, "charge_correction_in_that_eV": 0.4, "film's_bonds_changed": {"broken": {"Nb–O": 2}, "made": {"Nb–O": 1}}, "neighbours_Å": "O 1.96, O 1.98, O 1.98, O 2.00, O 2.04, O 2.10, Nb 2.59", "guest's_Bader_charge_e": 1.77, "cell's_moment_μB": 1.0, "guest's_Hirshfeld_moment_μB": 0.71, "highest_filled_level": {"over_the_film's_valence_edge_eV": 1.05, "share_on_the_guest": 0.46}, "lowest_empty_level": {"over_the_film's_valence_edge_eV": 2.05, "share_on_the_guest": 0.51}, "atoms_within_3.6_Å_of_the_guest_xyz": "O -1.55 1.08 -0.54; O -0.73 -1.70 -0.71; O 0.62 1.77 0.63; O 0.93 0.52 -1.69; O -0.98 -0.61 1.68; O 1.64 -1.25 0.41; Nb 0.07 -2.30 1.20; Nb 2.20 0.78 1.40; Nb -1.17 2.86 0.31; O -1.43 1.83 2.24; Nb 2.82 -0.72 -1.44; O 3.24 0.66 -0.16; O -3.21 -0.81 -0.84; O 1.48 0.30 3.12; Nb 0.23 1.63 -3.07; O 1.69 -1.79 -2.60"}, "cell 2": {"from_its_crystal_eV": -0.4, "charge_correction_in_that_eV": 0.09, "film's_bonds_changed": {"broken": {"Nb–O": 33}, "made": {"Nb–O": 33}}, "neighbours_Å": "O 1.92, O 2.00, O 2.02, O 2.03, O 2.06, O 2.11", "guest's_Bader_charge_e": 1.87, "cell's_moment_μB": 1.0, "guest's_Hirshfeld_moment_μB": 0.74, "highest_filled_level": {"over_the_film's_valence_edge_eV": 1.97, "share_on_the_guest": 0.47}, "lowest_empty_level": {"over_the_film's_valence_edge_eV": 2.68, "share_on_the_guest": 0.39}, "atoms_within_3.6_Å_of_the_guest_xyz": "O -1.66 0.88 0.39; O -0.25 -0.08 -1.98; O -0.78 -1.87 0.07; O 1.66 -1.06 -0.50; O 0.79 -0.56 1.82; O 0.84 1.93 0.07; Nb 0.63 1.75 -1.87; Nb 1.30 -1.35 -2.42; Nb 2.64 -1.20 1.31; O 0.20 1.87 2.60; O 2.22 0.81 -2.31; O -1.84 -0.35 2.81; Nb -0.19 -3.32 1.00; O 3.41 0.42 1.07"}}}, "+4": {"mean_from_its_crystal_eV": {"r²SCAN": -0.63, "r²SCAN+rVV10": -0.66, "PBEsol": -0.18}, "mean_from_the_free_atom_eV": {"r²SCAN": -8.72, "r²SCAN+rVV10": -9.22, "PBEsol": -9.64, "HSE06": -8.94, "DD-PBE0": -8.82}, "r²SCAN_lowest_sites": {"cell 1": {"from_its_crystal_eV": -0.07, "charge_correction_in_that_eV": 0.62, "film's_bonds_changed": {"broken": {"Nb–O": 3}, "made": {"Nb–O": 1}}, "neighbours_Å": "O 1.91, O 1.96, O 1.96, O 2.00, O 2.02, O 2.02, Nb 2.56", "guest's_Bader_charge_e": 2.1, "cell's_moment_μB": 2.0, "guest's_Hirshfeld_moment_μB": 1.36, "highest_filled_level": {"over_the_film's_valence_edge_eV": 0.65, "share_on_the_guest": 0.37}, "lowest_empty_level": {"over_the_film's_valence_edge_eV": 2.02, "share_on_the_guest": 0.53}, "atoms_within_3.6_Å_of_the_guest_xyz": "O -1.47 1.10 -0.52; O -0.75 -1.66 -0.71; O 0.72 1.68 0.70; O 0.97 0.54 -1.67; O -0.92 -0.56 1.71; O 1.60 -1.18 0.37; Nb 0.10 -2.25 1.20; Nb -1.04 2.90 0.37; Nb 2.54 1.20 1.61; Nb 2.87 -0.65 -1.35; O -1.31 1.87 2.31; O 3.25 0.76 -0.05; O -3.18 -0.75 -0.88; Nb 0.31 1.69 -3.03; O 1.63 0.47 3.11; O 1.79 -1.74 -2.56; O -0.34 3.22 -1.58"}, "cell 2": {"from_its_crystal_eV": -1.19, "charge_correction_in_that_eV": 0.22, "film's_bonds_changed": {"broken": {"Nb–O": 33}, "made": {"Nb–O": 33}}, "neighbours_Å": "O 1.86, O 1.99, O 2.01, O 2.03, O 2.05, O 2.09", "guest's_Bader_charge_e": 2.11, "cell's_moment_μB": 2.0, "guest's_Hirshfeld_moment_μB": 1.31, "highest_filled_level": {"over_the_film's_valence_edge_eV": 1.34, "share_on_the_guest": 0.48}, "lowest_empty_level": {"over_the_film's_valence_edge_eV": 2.5, "share_on_the_guest": 0.38}, "atoms_within_3.6_Å_of_the_guest_xyz": "O -1.62 0.87 0.30; O -0.81 -1.82 0.07; O 1.67 -0.98 -0.52; O -0.14 0.05 -2.02; O 0.81 -0.58 1.79; O 0.85 1.91 -0.05; Nb 0.73 1.89 -1.98; Nb 1.36 -1.27 -2.48; O 0.29 1.90 2.50; Nb 2.72 -1.14 1.27; O -1.77 -0.31 2.74; Nb -0.12 -3.28 0.97; O 2.30 0.91 -2.37; Nb -0.12 0.38 3.52"}}}}, "charges_with_no_value": {"−1": "In r²SCAN an electron lies in the film, away from the guest, in most or all of the cells.", "+1": "In r²SCAN an electron lies in the film, away from the guest, in most or all of the cells."}, "doubts": ["Some of these results are doubtful; see the notes after them."], "notes_on_the_results": {"doubts": ["At charge 0 in cell 2, the film ends 0.14 eV lower in r²SCAN once the guest is taken out again, and that gain isn't counted.", "At charge +2 in cell 2, the film is close to its structure at another charge, which ends 0.53 eV lower in r²SCAN once the guest is taken out, and that gain isn't counted here either.", "At charge +3 in cell 2, the film ends 0.53 eV lower in r²SCAN once the guest is taken out again, and that gain isn't counted.", "At charge +4 in cell 2, the film ends 0.53 eV lower in r²SCAN once the guest is taken out again, and that gain isn't counted."]}, "run_times": ["the guest's starting places, by geometry alone, 2 runs: 6 to 8 s each on 4 vCPUs (AMD EPYC 9755).", "relaxations with a learned potential, and not DFT, 24 runs (106 atoms): 4 to 15 s each on one shared H100.", "relaxations at each charge, in r²SCAN at the searches' cutoff, in our DFT code, 2 runs (106 atoms): 257 to 328 s each on one H100.", "relaxations at each charge, in r²SCAN at the searches' cutoff, in our DFT code, 12 runs (106 atoms): 1,517 to 4,407 s each on 4 vCPUs (AMD EPYC 9755).", "single points in r²SCAN, then r²SCAN+rVV10, then PBEsol, with the search for lower states, in our DFT code, 12 runs (105 to 106 atoms): 90 to 442 s each on 8 vCPUs (AMD EPYC, AMD EPYC 9755, Intel Xeon).", "single points in HSE06, then DD-PBE0, with the search for lower states, in our DFT code, 2 runs (105 atoms): 14 to 19 s each on one H200.", "relaxations of the film with the guest taken out, in r²SCAN at the searches' cutoff, in our DFT code, 5 runs (105 atoms): 323 to 1,307 s each on 4 vCPUs (AMD EPYC 9755).", "single points in HSE06, then DD-PBE0, with the search for lower states, in our DFT code, 10 runs (106 atoms): 32 to 52 s each on one H100.", "single points in r²SCAN, with the search for lower states, in our DFT code, 4 runs (105 atoms): 185 to 711 s each on 8 vCPUs (AMD EPYC 9755).", "the free atom in r²SCAN, in our DFT code (1 atoms): 30 s on 8 vCPUs (AMD EPYC).", "the free atom in r²SCAN+rVV10, in our DFT code (1 atoms): 38 s on 8 vCPUs (AMD EPYC).", "the free atom in PBEsol, in our DFT code (1 atoms): 22 s on 8 vCPUs (AMD EPYC).", "the free atom in HSE06, in our DFT code (1 atoms): 49 s on 8 vCPUs (AMD EPYC).", "the free atom in DD-PBE0, in our DFT code (1 atoms): 69 s on 8 vCPUs (AMD EPYC 9755).", "the guest's own crystal, relaxed in r²SCAN, in our DFT code (2 atoms): 19 s on 8 vCPUs (AMD EPYC).", "the guest's own crystal, relaxed in r²SCAN+rVV10, in our DFT code (2 atoms): 22 s on 8 vCPUs (AMD EPYC).", "the guest's own crystal, relaxed in PBEsol, in our DFT code (2 atoms): 13 s on 8 vCPUs (AMD EPYC)."]}